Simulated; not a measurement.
{"formula": "ScRh3Si7", "space_group": "R-3c", "property": "surface energy and work function", "of": {"face": "(1 1 -2 3)", "terminations": ["Si, with Sc at 0.29 Å beneath it as cut", "Si, with 2 Si at 0.24 Å beneath it as cut"]}, "method": {"name": "r²SCAN on a slab", "program": "dft", "known_error": "In our r²SCAN tests, work functions were 0.2 eV too low on average and up to 0.7 (37 faces of 16 crystals), and five elements' mean surface energies within 21% of measurement; compounds' are untested."}, "notes": ["The surface stress is rough: in our test on one face of a metal, it went from 0.8 to 1.9 N/m with the mesh and the thickness.", "The cut parts a slightly buckled plane of atoms, and a face that ends in the whole plane can have very different values.", "The cut breaks 13.2 Rh–Si (2.42 to 2.48 Å), 12.2 Sc–Si (3.06 to 3.16 Å), 5.1 Sc–Rh (3.03 Å) and 4.1 Si–Si (2.56 Å) bonds per nm², for the two new faces together.", "The slab's two sides differ, so its energy and stress are their means, and any pair of numbers is in the order of the terminations.", "The slab is bare and stoichiometric. A learned potential (PET-OMat) chose its cut and starting positions, from which r²SCAN relaxed it, with its middle held. A reconstruction may have been missed, and no other thickness was tried."], "caution": "Some of these results are doubtful; see the notes after them.", "structure": {"cell": {"a": 7.528, "c": 19.627}, "sites": [["Sc", "6b", 0, 0, 0], ["Rh", "18e", 0.3227, 0, 0.25], ["Si", "6a", 0, 0, 0.25], ["Si", "36f", 0.0115, 0.2016, 0.1366]], "relaxed_in": "r²SCAN", "starting_structure": "a measured one from the Crystallography Open Database", "slab": {"atoms": 88, "thickness_A": 13.0, "surface_cell": {"a": 7.85, "b": 13.04, "gamma": 73.9}}}, "values": {"mean_surface_energy_J_per_m2": 1.49, "work_function_eV": [4.44, 4.8], "mean_tensile_surface_stress_averaged_over_directions_N_per_m": 1.9, "outer_atoms_move_out_from_slab_middle_A": [{"Si": 0.1}, {"Si": -0.53}]}, "ground_state": {"method": "r²SCAN", "program": "dft", "energy_above_hull_meV_per_atom": 2, "magnetic_order": "none"}, "notes_on_the_results": {"notes": ["Relaxing forms new Rh–Si bonds of 2.47 Å in place of severed ones.", "It moves Si atoms by up to 1.2 Å, so the values are of a face that has rearranged, and may no longer end as it was cut.", "Another cut of this face gives 1.44 J/m², as the mean of its two sides."]}, "run_times": {"this_property": ["The learned potential PET-OMat, first guess at the structure, which DFT may not use (22 atoms): 9 s on 4 vCPUs (AMD EPYC).", "The learned potential PET-OMat, screening and relaxations of candidate slabs, 3 runs (at most 112 atoms): from 91 s (1 face) to 8.0 min (14 faces) on 16 vCPUs, summing to 11 min.", "r²SCAN relaxation in a fixed cell, 7 runs (cell with vacuum): from 34 s (44 atoms, 25 k-points, 5 steps) to 4.0 min (88 atoms, 15 k-points, 7 steps) on 16 vCPUs (AMD EPYC), summing to 15 min.", "r²SCAN single point, 12 runs: from 38 s (44 atoms, 64 k-points, cell with vacuum) to 5.2 min (88 atoms, 35 k-points, cell with vacuum) on 16 vCPUs (AMD EPYC), summing to 28 min.", "Together these used 14 vCPU-hours.", "These runs were for 7 cuts of its faces together."]}}